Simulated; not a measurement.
{"formula": "Hf4GePN2", "space_group": "P-6m2", "property": "orbital make-up of the electronic states", "method": {"name": "r²SCAN, with Löwdin's projections of the states", "program": "our DFT code", "known_error": "In our tests on 61 crystals, our DFT code and VASP agreed within 0.05 eV on a centre and 1 point on a share nine times in ten, but another choice of orbitals often changes a share by 10 to 60% of itself, and typically moves a centre by 0.1 eV, or by 0.3 for an early metal's d and 0.7 for a metal's p."}, "notes": ["Our DFT code projects the states on free atoms' orbitals, made orthogonal by Löwdin's method, and our own script averages over energy, so counts and shares are approximate.", "A shell's centre is the mean energy of the middle 80% of its filled states, over all its element's atoms, and its marks are the means around their 10% and 90% points. Its count includes its share of the bonds, so a formally empty shell has one too.", "What a shell has below the lowest energy that is counted, as in the 2s bands of N, O and F, is left out, so its count can be short.", "Energies are from the Fermi level, and states are counted down to −12 eV, or −17 for Ge 4s. A shell may have gaps between its marks, so its centre is a mean and needn't be a level. Weight in a distant band can pull a mark far out, and the centre too.", "Densities of states are of both spins, and are converged to about 5%, except beside narrow peaks and in dips. Those at the Fermi level are averaged over about 0.1 eV, so beside a steep edge they take in its tail.", "The rest of the states lies in shells that aren't named, such as most elements' outer s, or in no orbital, as between the atoms. Most metals' empty p shells aren't projected on, so their neighbours' counts and shares take in part of that weight.", "These states are calculated without spin–orbit coupling, which would split Hf 5d."], "values": {"filled_shells": {"Hf 5d": {"electrons_per_atom": 2.8, "centre_eV": -3.69, "lower_mark_eV": -7.7, "upper_mark_eV": -0.7}, "Ge 4s": {"electrons_per_atom": 1.4, "centre_eV": -9.12, "lower_mark_eV": -10.9, "upper_mark_eV": -5.4}, "Ge 4p": {"electrons_per_atom": 2.9, "centre_eV": -3.27, "lower_mark_eV": -6.4, "upper_mark_eV": -1.0}, "P 3p": {"electrons_per_atom": 3.7, "centre_eV": -3.88, "lower_mark_eV": -6.2, "upper_mark_eV": -1.5}, "N 2p": {"electrons_per_atom": 4.0, "centre_eV": -5.91, "lower_mark_eV": -7.2, "upper_mark_eV": -4.4}}, "states_at_the_fermi_level_per_eV_per_atom": 0.24, "mean_states_per_eV_per_atom_in_ranges_from_the_fermi_level": {"−1.5 to 0 eV": 0.31, "−0.3 to 0 eV": 0.24, "0 to 0.3 eV": 0.26, "0 to 1.5 eV": 0.42}, "shares_at_the_fermi_level_percent": {"Hf 5d": 69, "Ge 4p": 17, "N 2p": 5, "P 3p": 3, "Ge 4s": 1, "the rest": 4}, "states_at_the_fermi_level_per_eV_per_atom_of_its_element": {"Hf 5d": 0.33, "Ge 4s": 0.018, "Ge 4p": 0.33, "P 3p": 0.049, "N 2p": 0.051}}, "structure": {"cell": {"a": 3.312, "c": 12.556}, "sites": [["Hf", "2g", 0, 0, 0.3595], ["Hf", "2h", "1/3", "2/3", 0.1647], ["Ge", "1a", 0, 0, 0], ["P", "1d", "1/3", "2/3", 0.5], ["N", "2i", "2/3", "1/3", 0.2603]], "relaxed_in": "r²SCAN", "starting_structure": "a calculated one from the Open Quantum Materials Database"}, "ground_state": {"method": "r²SCAN", "program": "our DFT code", "energy_above_hull_meV_per_atom": 124, "magnetic_order": "none"}, "notes_on_the_results": {"notes": ["Within 1.5 eV of the Fermi level the density of states, per eV and atom and averaged over about 0.1 eV, is highest (0.57) at +0.50 eV. Within 1.5 eV of the Fermi level it is lowest (0.24) at the Fermi level."]}, "run_times": {"this_property": ["Our DFT code, r²SCAN single point with density of states (8 atoms, 432 k-points, 3,174-point k-mesh for the density of states): 60 s on 4 vCPUs (AMD EPYC)."]}}